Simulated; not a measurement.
{"formula": "Ag2GeSiS4", "space_group": "Pmn2_1", "property": "piezoelectric response", "method": {"name": "r²SCAN, from the Berry phases and stresses of strained cells, the Born charges and the vibrations at Γ, at 0 K", "program": "dft", "known_error": "In our tests of r²SCAN on three crystals like wurtzite, d₃₃ was 2 to 20% from the measured one, and a soft crystal's coefficients, or those whose electrons' and atoms' parts largely cancel, can be much further off."}, "notes": ["The coefficients are the independent ones of one domain, in Voigt's notation, with x along a and y in the plane of a and b. e is for a held strain, and d for a free crystal. Both change sign in the inverted crystal.", "The remaining notes are on the crystal's structure and ground state.", "r²SCAN puts Cu's and Ag's filled d levels too high, so such a compound's gap is typically 0.6 to 1.1 eV too narrow, and can close."], "caution": "Some of these results are doubtful; see the notes after them.", "structure": {"cell": {"a": 8.786, "b": 6.511, "c": 6.09}, "sites": [["Ag", "4b", 0.2518, 0.1948, 0], ["Ge", "2a", 0, 0.2856, 0.4673], ["Si", "2a", 0, 0.6555, 0.9978], ["S", "2a", 0, 0.3481, 0.8667], ["S", "2a", 0, 0.6392, 0.3556], ["S", "4b", 0.2039, 0.8063, 0.9109]], "relaxed_in": "r²SCAN", "starting_structure": "a calculated one from the Alexandria database"}, "values": {"largest_longitudinal_e_C_per_m2": 0.58, "largest_longitudinal_d_pC_per_N": 15.6, "largest_shear_d_pC_per_N": 38.2, "size_of_hydrostatic_d_pC_per_N": 0.7, "largest_longitudinal_g_mV_m_per_N": 143, "largest_thickness_coupling_k2_percent": 1.5, "largest_shear_thickness_coupling_k2_percent": null, "largest_clamped_film_e31f_C_per_m2": 0.74, "largest_harvesting_figure_GPa": 2.1, "e_C_per_m2": {"e15": 0.64, "e24": -0.2, "e31": 0.07, "e32": -0.1, "e33": 0.26}, "d_pC_per_N": {"d15": 38.2, "d24": -30.5, "d31": 0.2, "d32": -3.5, "d33": 3.9}, "elastic_constants_GPa": {"C11": 113, "C12": 29.7, "C13": 36.6, "C22": 61.4, "C23": 26.5, "C33": 86.9, "C44": 6.6, "C55": 16.7, "C66": 10.1}}, "ground_state": {"method": "r²SCAN", "program": "dft", "energy_above_hull_meV_per_atom": 40, "magnetic_order": "none"}, "notes_on_the_results": {"notes": ["The longitudinal e is largest in size along (x, y, z) = (0.77, 0.00, 0.64), at +0.58 C/m². Of that, +0.20 comes from the electrons with the atoms held, and +0.38 from the atoms' shifts, to which the vibration at 59 cm⁻¹ (79% Ag and 13% S, by kinetic energy) gives +0.36.", "A plate's most nearly longitudinal thickness vibration has a coupling k² of up to 1.5%, with the plate's normal along (x, y, z) = (0.60, 0.00, 0.80). Along it, the static permittivity with the cell held is 24.0, and the stiffness against stretching is 83 GPa. A shear thickness vibration's k² is too unsure to count as a result, since a small error in the forces would change it by more than a quarter.", "In a film that its substrate holds in the plane, the transverse coefficient e₃₁,f, which is the charge on its faces for a stretch in the plane, is up to 0.74 C/m² in size, with the film's normal along (x, y, z) = (0.86, 0.00, 0.52). With that normal, e₃₁,f is −0.74 C/m² for a stretch along (x, y, z) = (−0.52, 0.00, 0.86), against −0.25 for one across that. Of the −0.74, −0.66 comes from the electrons with the atoms held, and −0.08 from the atoms' shifts, to which the vibration at 59 cm⁻¹ (79% Ag and 13% S, by kinetic energy) gives −0.61. The harvesting figure e₃₁,f²/ε is up to 2.1 GPa, with the normal along (x, y, z) = (0.00, 0.95, 0.31), where e₃₁,f is 0.41 C/m² in size and the film's relative permittivity is 9.1.", "In size, the largest longitudinal d is 15.6 pC/N, along (x, y, z) = (0.79, 0.00, 0.61). The largest voltage coefficient g of a plate with electrodes on its faces, which is d over the free crystal's permittivity, both along its normal, is 143 mV m/N, along (x, y, z) = (0.00, 0.85, 0.53). The largest shear coefficient of any cut is 38.2 pC/N in size, with the field along a, and the shear in a plane that contains the field. The hydrostatic coefficient, which is the polarisation that an equal pressure on all sides gives, is 0.7 pC/N in size. For a field along the polar axis, in whichever sense gives the larger result, the least of the three principal strain coefficients is −3.5 pC/N.", "Those oversensitive figures came out as follows: the shear k² 7.4%.", "A run warned that its k-mesh is coarse for the Berry phase, since the states at two neighbouring points overlap by only 0.78. So e and the figures that follow from it may be off, by an amount that we haven't tested."]}, "run_times": {"this_property": ["r²SCAN DFPT Γ-point phonons, permittivity and Born charges with their ground state (16 atoms, 54 k-points, 567-point k-mesh for the density and further k-points of its own for the field's response): 2.6 min on 16 vCPUs (AMD EPYC).", "r²SCAN single point with Berry-phase polarisation, 7 runs (16 atoms, 48 k-points): 14 to 47 s each on 4 vCPUs, summing to 3.6 min.", "Together these used 57 vCPU-minutes."]}}